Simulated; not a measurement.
{"formula": "Co3Pd5", "space_group": "P4/mmm", "property": "magnetocrystalline anisotropy and orbital moments", "method": {"name": "r²SCAN with spin–orbit coupling, in the projected form, by second variation, summed by tetrahedra", "program": "dft", "known_error": "On 20 ferromagnetic metals in our tests, given their measured structures and orders, it had the measured easy direction for 16 and the anisotropy constant within a factor of two for 10, but another order can reverse its sign. r²SCAN has no unique form for spins that can tilt. On 60 random magnets with small cells, in the DFT code but with smearing, older PAW data and coarser k-meshes, the spin–orbit part in its multicollinear form, which we trust less, differed from the projected form's by a median of 21%, and had the other sign for 6. In the projected form, second variation came within 10% of self-consistent runs for 56 of the 58 of those that had both."}, "notes": ["The anisotropy field is 2K/M, the magnetic hardness is √(K/μ₀M²), and the bound on the energy product is for a coercivity as large as that field.", "The anisotropy is for 0 K, and includes the dipolar energy. We haven't tested the orbital moments against measurements.", "An element's sites are numbered as they come in the structure.", "The remaining notes are on the crystal's structure and ground state.", "r²SCAN puts the magnetic metals Cr, Fe and Co too low in energy beside many of their compounds, so one that has been made can seem unstable, most of all where that element is among its competing phases.", "r²SCAN can give a metal moments that are too large, or that the real one lacks, and can choose the wrong order."], "values": {"anisotropy_constant_MJ_per_m3": 1.42, "anisotropy_energy_meV_per_magnetic_atom": 0.32, "easy_axis": "c", "direction_is_clear_of_the_k_point_error": true, "anisotropy_field_T": 4.3, "magnetic_hardness_parameter": 1.6, "bound_on_the_energy_product_kJ_per_m3": 138, "spin_magnetisation_T": 0.83, "orbital_moments_μB": {"spins along c": {"Co1": 0.112, "Co2": 0.109, "Pd1": 0.038, "Pd2": 0.03, "Pd3": 0.03}, "spins along a": {"Co1": 0.083, "Co2": 0.092, "Pd1": 0.031, "Pd2": 0.025, "Pd3": 0.025}}}, "structure": {"cell": {"a": 2.688, "c": 15.078}, "sites": [["Co", "1a", 0, 0, 0], ["Co", "2h", 0.5, 0.5, 0.377], ["Pd", "1b", 0, 0, 0.5], ["Pd", "2g", 0, 0, 0.2583], ["Pd", "2h", 0.5, 0.5, 0.1193]], "relaxed_in": "r²SCAN", "starting_structure": "a calculated one from the Alexandria database"}, "ground_state": {"method": "r²SCAN", "program": "dft", "energy_above_hull_meV_per_atom": 23, "magnetic_order": "ferromagnetic"}, "notes_on_the_results": {"notes": ["Spin–orbit coupling is added to the collinear state by second variation. In r²SCAN the spin moments within atomic spheres are Co1 2.24, Co2 2.22, Pd1 0.36, Pd2 0.30, Pd3 0.29 μB. The magnetic atoms are taken to be those of Co1 and Co2.", "The easy axis is c. Spins at right angles to it, along a, cost 0.322 meV per magnetic atom more, so K = 1.42 MJ/m³, to within about 0.09 from the k-points and how they are summed.", "In meV per magnetic atom, the energy along a less that along c is made of +0.359 from spin–orbit coupling in second variation with smearing, −0.006 from removing the smearing and −0.032 from the dipolar fields between the atoms (without a sample's shape). Half the change in each element's spin–orbit energy is Co +0.152, Pd +0.210. That splits what two elements cause together equally between them, and would add up to the first part if second order were exact.", "Orbital moments are means over a site's atoms, projected on orthogonalised (Löwdin) atomic orbitals, in second variation, and positive where parallel to the atom's spin.", "The dipolar part is summed over the spin density of the run without spin–orbit coupling. It leaves out each atom's field on itself, taking an atom to be all the points that lie nearest to it.", "In its projected form, r²SCAN sees the spin density only along the direction that is being tested, so a tilt of the spins away from that direction has no exchange field.", "By the DFT code's own check, the state without spin–orbit coupling may be unstable. No lower one was sought, and it could have another anisotropy.", "The finest k-mesh has 3,200 points. The directions' energies are summed on it by tetrahedra, which have no smearing but converge more slowly with the k-mesh. The density, the spin and orbital moments and the elements' shares have a Gaussian smearing of 0.1 eV. The PAW data and the cutoff, of 561 eV, are the defaults of the DFT code."]}, "run_times": {"this_property": ["r²SCAN single point (8 atoms, 400 k-points, spin-polarised): 35 s on 4 vCPUs (Intel Xeon).", "NumPy and SciPy, dipolar sum over the spin density: 5 s on 4 vCPUs (Intel Xeon).", "r²SCAN single point with force-theorem magnetic anisotropy, continued from the converged state (8 atoms, 400 k-points, 3,200-point k-mesh for the non-self-consistent bands, spin-polarised): 4.3 min on 4 vCPUs (Intel Xeon).", "Together these used 20 vCPU-minutes."]}}